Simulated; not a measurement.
{"formula": "Sr2YCu2MnO7", "space_group": "Ima2", "property": "orbital make-up of the electronic states", "method": {"name": "r²SCAN+U (U = 3 eV on Cu and 1.7 eV on Mn), with Löwdin's projections of the states", "program": "our DFT code", "known_error": "In our tests on eleven compounds of Cr to Ni, VASP's U, which acts on other orbitals than our DFT code's, gave the d states 1 to 9 points more of the valence edge, in one made the lowest empty state another band's, and moved the d states' centre up by up to 0.4 eV and the anion's p down by up to 0.6 in the five where those were compared, while another choice of orbitals often changes a share by 10 to 60% of itself."}, "notes": ["Our DFT code projects the states on free atoms' orbitals, made orthogonal by Löwdin's method, and our own script averages over energy, so counts and shares are approximate.", "A shell's centre is the mean energy of the middle 80% of its filled states, over all its element's atoms, and its marks are the means around their 10% and 90% points. Its count includes its share of the bonds, so a formally empty shell has one too.", "What a shell has below the lowest energy that is counted, as in the 2s bands of N, O and F, is left out, so its count can be short.", "Energies are from the valence-band top, and states are counted down to −12 eV. A shell may have gaps between its marks, so its centre is a mean and needn't be a level. Weight in a distant band can pull a mark far out, and the centre too.", "The U lowers the filled states of the shell that it acts on and raises the empty ones, so these figures depend on its size.", "The shares of the highest filled and the lowest empty state are means over any states that are degenerate with them. Those within 0.3 eV can differ, since a flatter band nearby can outweigh that state.", "The rest of the states lies in shells that aren't named, such as most elements' outer s, or in no orbital, as between the atoms. Most metals' empty p shells aren't projected on, so their neighbours' counts and shares take in part of that weight.", "The empty d shell of Sr is projected on for the shares, and not for the counts.", "The d shells of Sr and Y are wide enough to take in part of the neighbours' states, so their weight in the filled states can be too high.", "The remaining notes are on the crystal's structure and ground state.", "In our tests on ten oxides and oxychlorides of divalent Cu, the gap in r²SCAN with a U missed measured ones by 0.4 eV on average, and was from 1.0 too narrow to 0.4 too wide.", "r²SCAN+U can choose the wrong magnetic order, or give one to a crystal that really has none.", "Where Cu is beyond divalent, the gap and the moments can be false: r²SCAN with a U gave both to LaCuO₃, whose films are paramagnetic metals (Wang et al., arXiv:2504.07369, 2025)."], "caution": "The crystal's structure or ground state is in some doubt; see the notes after the results.", "values": {"filled_shells": {"Y 4d": {"electrons_per_atom": 1.2, "centre_eV": -3.64, "lower_mark_eV": -5.9, "upper_mark_eV": -1.8}, "Cu 3d": {"electrons_per_atom": 9.2, "centre_eV": -3.94, "lower_mark_eV": -5.9, "upper_mark_eV": -1.6}, "Mn 3d": {"electrons_per_atom": 5.0, "centre_eV": -3.32, "lower_mark_eV": -5.1, "upper_mark_eV": -0.5}, "O 2p": {"electrons_per_atom": 5.2, "centre_eV": -2.87, "lower_mark_eV": -5.4, "upper_mark_eV": -1.1}}, "shares_within_0.3_eV_of_the_valence_band_top_percent": {"O 2p": 60, "Mn 3d": 28, "Cu 3d": 6, "Sr 4d": 1, "the rest": 4}, "shares_within_0.3_eV_of_the_conduction_band_bottom_percent": {"Cu 3d": 39, "O 2p": 26, "Mn 3d": 19, "Sr 4d": 2, "the rest": 15}, "shares_of_the_highest_filled_state_percent": {"O 2p": 56, "Mn 3d": 38, "Sr 4d": 1, "Cu 3d": 1, "the rest": 5}, "shares_of_the_lowest_empty_state_percent": {"Mn 3d": 41, "O 2p": 37, "Sr 4d": 3, "the rest": 18}, "other_spins_edge_below_the_valence_band_top_eV": 0.19, "other_spins_edge_above_the_conduction_band_bottom_eV": 0.06, "top_and_bottom_have_opposite_spins": false}, "structure": {"cell": {"a": 23.177, "b": 5.398, "c": 5.399}, "sites": [["Sr", "8c", 0.1489, 0.0068, 0], ["Y", "4a", 0, 0, 0.0026], ["Cu", "8c", 0.0719, 0.5007, 0.0023], ["Mn", "4b", 0.25, 0.5668, 0.0448], ["O", "4b", 0.25, 0.5936, 0.3975], ["O", "8c", 0.0624, 0.2469, 0.7556], ["O", "8c", 0.0623, 0.7474, 0.7497], ["O", "8c", 0.1723, 0.007, 0.4962]], "relaxed_in": "r²SCAN+U (U = 3 eV on Cu and 1.7 eV on Mn)", "starting_structure": "a calculated one from the Materials Project"}, "ground_state": {"method": "r²SCAN+U", "program": "our DFT code", "energy_above_hull_meV_per_atom": 74, "magnetic_order": "ferrimagnetic"}, "notes_on_the_results": {"notes": ["The remaining notes are on the crystal's structure and ground state.", "The electrons with a U may settle in several states, and this is the lowest that a search found in this cell."]}, "run_times": {"this_property": ["Our DFT code, r²SCAN+U single point with density of states, 2 runs (26 atoms, 5×5×5 k-mesh, 11×11×11 k-mesh for the density of states, spin-polarised): 9.5 to 15 min each on 16 vCPUs (AMD EPYC).", "Of these, the runs added for the analysis of the shells (methods run: r²SCAN+U) used 2.5 vCPU-hours.", "Of these, the runs added for the analysis of the band edges (methods run: r²SCAN+U) used 4.0 vCPU-hours.", "A calculation may also rest on runs that weren't added for it."]}}